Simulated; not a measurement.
{"formula": "ScCo2In", "space_group": "Pmma", "property": "plasma frequency and Fermi velocity", "method": {"name": "r²SCAN", "program": "The DFT code and BoltzTraP2 26.3.1", "known_error": "In our tests on 28 metals, its plasma frequencies missed the measured ones by 13% in the median and were mostly too high, most of all in the magnets Fe and FeSn, at 1.7 and 2.6 times the measured."}, "notes": ["BoltzTraP2 interpolated the bands from 952 irreducible k-points. The sums over the Fermi surface are at 300 K, without spin–orbit coupling. The plasma frequency is Drude's, unscreened. All electrons are taken to have one mean free path λ, which isn't calculated. Correlations that make electrons heavier are left out.", "These are the figures of the magnetic order that is given, and can change much with that order.", "The remaining notes are on the crystal's structure and ground state.", "r²SCAN puts the magnetic metals Cr, Fe and Co too low in energy beside many of their compounds, so one that has been made can seem unstable, most of all where that element is among its competing phases.", "r²SCAN can give a metal moments that are too large, or that the real one lacks, and can choose the wrong order."], "caution": "The crystal's structure or ground state is in some doubt; see the notes after the results.", "structure": {"cell": {"a": 4.816, "b": 3.943, "c": 6.977}, "sites": [["Sc", "2e", 0.25, 0, 0.2822], ["Co", "2b", 0, 0.5, 0], ["Co", "2e", 0.25, 0, 0.9117], ["In", "2f", 0.25, 0.5, 0.6364]], "relaxed_in": "r²SCAN", "starting_structure": "a calculated one from the Alexandria database"}, "values": {"plasma_frequency_eV": 2.7, "rms_fermi_velocity_1e5_m_per_s": 2.96, "resistivity_times_mean_free_path_1e-16_ohm_m2": 21.1, "lowest_plasma_frequency_eV": 1.05, "highest_plasma_frequency_eV": 3.71, "resistivity_times_mean_free_path_along_best_axis_1e-16_ohm_m2": 12.4, "resistivity_times_mean_free_path_along_worst_axis_1e-16_ohm_m2": 130}, "ground_state": {"method": "r²SCAN", "program": "dft", "energy_above_hull_meV_per_atom": 4, "magnetic_order": "antiferromagnetic", "kind_of_order_is_decided_in_this_method": false}, "notes_on_the_results": {"notes": ["The plasma frequency is 3.71 eV along b, 2.65 along a and 1.05 along c, with a root mean square of 2.70. On their own k-mesh, these sums have 0.53 states per eV and atom at the Fermi level.", "The resistivity times λ is 12.4 × 10⁻¹⁶ Ω m² along b, 18.6 along a and 130 along c, with a harmonic mean of 21.1.", "The remaining notes are on the crystal's structure and ground state.", "The magnetic order is undecided, since the lowest states are too close to rank with confidence."]}, "run_times": {"this_property": ["r²SCAN single point with band energies, 9 runs (16 atoms, 330 k-points, spin-polarised): from 37 s (bands at 64 k-points) to 1.8 min (bands at 320 k-points) on 16 vCPUs (AMD EPYC), summing to 10 min.", "BoltzTraP2, band interpolation and Boltzmann transport, 4 runs (16 atoms, 22 bands): from 4 s (64 irreducible k-points) to 11 s (952 irreducible k-points) on 4 vCPUs (AMD EPYC), summing to 24 s.", "Together these used 2.8 vCPU-hours."]}}